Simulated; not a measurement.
{"formula": "CdGa2Br2Cl6", "space_group": "P-3", "property": "electric field gradients and quadrupole couplings", "method": {"name": "r²SCAN+rVV10", "program": "dft", "known_error": "In our tests on 74 crystals, 83 quadrupole couplings of various elements lay typically 10% from the measured ones, and within 25% four times in five, though small ones can be far off."}, "notes": ["The gradients are for atoms at rest. Vzz is the tensor's principal value of largest size. A coupling is the size of eQVzz/h, for the isotope's tabulated quadrupole moment Q (Stone, IAEA, INDC(NDS)-0833, 2021).", "The remaining notes are on the crystal's structure and ground state.", "The gap of a halide in r²SCAN+rVV10 is typically 25 to 35% too narrow, by our tests."], "caution": "The crystal's structure or ground state is in some doubt; see the notes after the results.", "values": {"sites": {"Cd": {"Vzz_1e21_V_per_m2": -0.169, "asymmetry": 0.0}, "Ga": {"Vzz_1e21_V_per_m2": -5.64, "asymmetry": 0.0, "isotope": "69Ga", "quadrupole_coupling_size_MHz": 23.3, "highest_NQR_line_MHz": 11.7}, "Br": {"Vzz_1e21_V_per_m2": 50.4, "asymmetry": 0.0, "isotope": "79Br", "quadrupole_coupling_size_MHz": 376, "highest_NQR_line_MHz": 188}, "Cl": {"Vzz_1e21_V_per_m2": 16.9, "asymmetry": 0.51, "Vzz_axis": "towards a neighbouring Ga", "isotope": "35Cl", "quadrupole_coupling_size_MHz": 33.3, "highest_NQR_line_MHz": 17.4}}}, "structure": {"cell": {"a": 6.327, "c": 9.194}, "sites": [["Cd", "1a", 0, 0, 0], ["Ga", "2d", "1/3", "2/3", 0.2546], ["Br", "2d", "1/3", "2/3", 0.4995], ["Cl", "6g", 0.0027, 0.343, 0.1649]], "relaxed_in": "r²SCAN+rVV10", "starting_structure": "a calculated one from the Alexandria database"}, "ground_state": {"method": "r²SCAN+rVV10", "program": "dft", "energy_above_hull_meV_per_atom": 36, "magnetic_order": "none"}, "notes_on_the_results": {"notes": ["By Löwdin's projections, Cl's p orbital along the axis of Vzz holds 1.65 electrons, and the two across it 1.91 each on average. These counts move charge from anions to cations, so they compare only between sites with like neighbours, and to about 0.03 electron. In our tests such counts followed large changes of a gradient, but not always those of about 10%.", "The remaining notes are on the crystal's structure and ground state.", "The crystal's relaxation moved far from the starting structure."]}, "run_times": {"this_property": ["r²SCAN+rVV10 single point with electric field gradients (11 atoms, 150 k-points): 24 s on 4 vCPUs (Intel Xeon).", "r²SCAN+rVV10 single point (11 atoms, 150 k-points): 22 s on 4 vCPUs (AMD EPYC).", "Together these used 3.1 vCPU-minutes."]}}